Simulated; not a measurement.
{"formula": "Na3Rh2VS6", "space_group": "C2/m", "property": "refractive index and optical absorption", "method": {"name": "r²SCAN by independent particles, moved to HSE06's gap, without excitons, local fields, phonons or spin–orbit coupling", "program": "our DFT code", "known_error": "We have no test on magnets, and in our tests on 54 other crystals with direct gaps over 1.2 eV, it missed the refractive index measured below the gap by 3% on average."}, "notes": ["HSE06 can open a false gap in a magnetic chalcogenide, pnictide or intermetallic compound of V, Cr, Fe, Co or Ni that is really a metal, or make a real gap far too wide: in one of our tests three times the measured one.", "The onsets share the error of HSE06's gap. In our tests on 44 magnetic insulators of 3d metals, HSE06 missed the measured gap, mostly an edge of absorption, by 0.7 eV on average, and was usually too wide.", "The remaining notes are on the crystal's structure and ground state.", "r²SCAN can choose the wrong magnetic order, or give one to a crystal that really has none."], "caution": "Some of these results are doubtful; see the notes after them.", "structure": {"cell": {"a": 6.235, "b": 10.797, "c": 6.688, "beta": 108.1}, "sites": [["Na", "2a", 0, 0, 0], ["Na", "4g", 0, 0.3332, 0], ["Rh", "4h", 0, 0.1667, 0.5], ["V", "2d", 0, 0.5, 0.5], ["S", "4i", 0.2255, 0, 0.6971], ["S", "8j", 0.2356, 0.3299, 0.6967]], "relaxed_in": "r²SCAN", "starting_structure": "a calculated one from the Alexandria database"}, "values": {"refractive_index_at_long_wavelengths": 2.71, "electronic_permittivity": 7.36, "refractive_index_at_589_nm": 3.05, "refractive_index_at_589_nm_by_polarisation": {"perpendicular to the ab plane": 2.6, "along b": 3.25, "along a": 3.26}, "birefringence_at_long_wavelengths": 0.445, "birefringence_at_589_nm": 0.659, "abbe_number": null, "onset_of_direct_absorption_at_1_per_μm_eV": 2.26, "onset_above_band_gap_eV": 0.19, "onset_of_direct_absorption_at_10_per_μm_eV": 2.76, "direct_absorption_at_589_nm_per_μm": 0, "efficiency_of_an_ideal_solar_cell_0.5_μm_thick_by_direct_absorption_percent": 15.8}, "ground_state": {"method": "r²SCAN", "program": "our DFT code", "energy_above_hull_meV_per_atom": 21, "magnetic_order": "ferromagnetic", "kind_of_order_is_decided_in_this_method": false}, "repeats": [{"of": "an absorption spectrum", "report": ["Where the record gives no value, any figure that this repeat has for it isn't a value either.", "Optical spectrum by independent particles, in VASP with r²SCAN, on the structure that r²SCAN relaxed in our DFT code, without excitons, local fields, phonons or spin–orbit coupling. It takes from our DFT code what the highest bands add to ε₁. VASP's own direct gap at our DFT code's k-point is 0.63 eV, against 0.61 in our DFT code. VASP's spectrum is moved to the first run's gaps in HSE06, which weren't repeated here.", "It gives: Kane energy of the transition across the least direct gap, 0.00 eV; photon energy at which absorption reaches 1 per μm, 2.27 eV; height of the onset of absorption above the band gap, 0.20 eV; absorption coefficient at 589 nm, 0.00 per μm; spread of the onset of absorption between polarisations, 0.04 eV; refractive index at 589 nm, 3.05; birefringence at 589 nm, 0.654; electronic permittivity by independent particles, 7.35; long-wave birefringence by independent particles, 0.442; limiting solar efficiency of a film 500 nm thick, 15.5%."]}], "notes_on_the_results": {"notes": ["Every transition is moved up by 1.60 eV, which makes the least direct gap 2.20 eV, as in HSE06. The band gap in HSE06 is 2.07 eV, and without phonons nothing is absorbed between the two.", "The transition across r²SCAN's least direct gap, at Γ, is forbidden or nearly so: its Kane energy 2|p|²/m is under 0.01 eV. The first transition at that point whose mean Kane energy is 1 eV or more lies 2.23 eV higher.", "The polarisations' onsets lie close together: their spread, from where one reaches 1 per μm to where all do, is 0.07 eV.", "Up to 9 eV, the mean ε₂, smoothed by 0.1 eV, has peaks of 9.1 at 4.4 eV, 8.8 at 5.7 eV and 5.5 at 7.7 eV.", "The mean index rises by 0.1631 from 656 to 486 nm, for an Abbe number of 12.6, which doesn't count, since the crystal absorbs at or near those wavelengths.", "Sunlight (AM1.5G) offers 13.1 mA/cm² above the band gap of 2.07 eV, of which a film 500 nm thick on a mirror, with no reflection at its front, absorbs 9.7 by direct transitions. With only the radiative loss of a perfect absorber with that gap, a film's efficiency would be 15.8%. That is as uncertain as the absorption near the edge.", "The shift exceeds the gap that it corrects, so the strength of the absorption near the edge is uncertain. Where that absorption is strong, the index is uncertain too, even at long wavelengths. In a magnet one shift for all transitions is crude, and those within an ion's own shell, which colour many such crystals, are missing.", "The remaining notes are on the crystal's structure and ground state.", "The magnetic order is undecided, since the lowest states are too close to rank with confidence.", "The gap depends on the order: in r²SCAN and on the same k-points, another state, with opposed spins and no net moment, has a gap that is 0.11 eV wider.", "Without a U, the gap in r²SCAN of a compound with moments on an open d shell can be several times too narrow."]}, "run_times": {"this_property": ["Our DFT code, HSE06 single point with band energies, 2 runs (12 atoms, 36 k-points, spin-polarised): 25 s (bands at 6 k-points) and 55 s (bands at 1 k-point) on 16 vCPUs.", "Our DFT code, r²SCAN single point with independent-particle optics (12 atoms, 192 k-points, 114 bands, k·p interpolation between the k-points, spin-polarised): 66 s on 16 vCPUs (Intel Xeon).", "Our DFT code, r²SCAN single point with independent-particle optics (12 atoms, 192 k-points, 1 k-point for the optics, 32 empty bands, spin-polarised): 51 s on 16 vCPUs (Intel Xeon).", "Together these used 53 vCPU-minutes."]}}